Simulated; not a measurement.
{"material": "Ag(001) on ZnWO₄(010) (wolframite structure)", "family": "metal films on oxides and halides", "design": {"metal": "Ag(001)", "substrate": "ZnWO4(010)"}, "interface": "Ag(001) on ZnWO₄(010) (wolframite structure)", "metal_structure": "fcc", "model": "A clean film on a clean face, at 0 K. It is strained to a common cell with at least six of its atoms to a layer, and never to a smaller one or a multiple of that, even where the two lattices match, so it usually meets the face at many different sites. The work of adhesion is the work to part them, or twice the metal's surface energy if that is less. The contact angle follows from it by the Young–Dupré equation.", "method": "r²SCAN+rVV10 with PAW at 450 eV, in the DFT code. The learned potential PET-MAD searched for the face's reconstruction and the film's placing, and DFT relaxed the lowest that it found, with the ceramic's lower half held and the film's outer layers rigid. There is no dipole correction. Each material's crystal and surface energy, and an insulator's band edges, were calculated once beforehand, and aren't among this design's timed runs.", "check_against_measurements": {"summary": "The work of adhesion was compared with published wetting, mostly read at second hand (Harding 1970, Ogino 1973, Li 1992, Gladkikh 2015, and others). Nearly all is of liquid drops, whose works were divided by 0.78, the median ratio of the liquids' measured tensions to the calculated surface energies. On 46 pairs, changes were 0.73 J/m² off, against 0.84 for predicting none, but changes of substrate alone were no better than predicting none, and Fe, Co and Ni on silica came out about 1 J/m² too low. So the least change is supported only for a change of metal. A single contact angle, fitted to all pairs, does better, at 0.60. Pairs that reacted in the laboratory were left out, though some are allowed here, such as Ti on MgO. The angle was not scored, and the height and the barrier are unchecked. Three pairs that were found later, on Y₂O₃ and BaTiO₃, were missed by 0.4 to 0.6 J/m², and leave those figures nearly as they are. Only 16 of the listed crystals were compared, so the rest are unchecked, as are films of Sb, Bi and compounds.", "properties": {"work of adhesion": {"bar": "missed, with an error in a change of 0.73 J/m² where at most 0.45 was allowed, and 73% of signs right where 80% were needed", "least_change_taken_as_resolved": "0.8 J/m²"}}, "failed": {"a work of adhesion's change between two substrates": "an error in a change of 0.68 J/m², against a bar of 0.45 and 0.60 for predicting no change"}}, "known_limit": "The work to part is the strained film's, while the metal's surface energy is the unstrained one. The contact angle, the cap on the work of adhesion and any interface energy therefore mix the two, and may be biased where the strain changes the film's area by over 5%, as it does in this cell. The size of that bias wasn't calculated.", "warnings": ["A barrier below about 1 eV may be no barrier at all, since r²SCAN's Fermi level stops near its own conduction edge, which lies up to 0.8 eV below HSE06's.", "There is no Hubbard U, and no spin unless the metal is a magnet, so electrons that pass to the oxide's cations are poorly described."], "work_of_adhesion_J_per_m2": 0.68, "work_to_part_J_per_m2": 0.68, "work_to_part_before_sides_relax_J_per_m2": 0.81, "work_to_part_by_PET_MAD_J_per_m2": 0.39, "given_back_as_sides_relax_J_per_m2": {"film": 0.01, "ceramic": 0.12}, "contact_angle_degrees": 118, "metal_surface_energy_J_per_m2": 1.29, "ceramic_surface_energy_mean_of_both_faces_J_per_m2": 0.68, "first_layer_above_highest_ceramic_atom_angstrom": 2.23, "first_layer_to_nearest_ceramic_atom": {"Ag–O": {"least_angstrom": 2.39, "mean_angstrom": 2.71, "film_atoms": 13, "film_atoms_near_the_least": 9, "near_means_within_angstrom": 0.35}, "Ag–Zn": {"least_angstrom": 2.77, "mean_angstrom": 3.28, "film_atoms": 13, "film_atoms_near_the_least": 5, "near_means_within_angstrom": 0.35}, "Ag–W": {"least_angstrom": 3.47, "mean_angstrom": 3.91, "film_atoms": 13, "film_atoms_near_the_least": 6, "near_means_within_angstrom": 0.35}}, "in_the_top_angstrom_of_a_cell_of_the_bare_face": "2 O and 1 Zn", "area_angstrom2": 114.1, "film_principal_strains": [0.0551, 0.0019], "angle_as_laid_between_film_shortest_in_plane_bond_and_face_shortest_repeat_degrees": 30.9, "k_mesh": [3, 3, 1], "electron_barrier_with_HSE06_edges_eV": 0.49, "ceramic_HSE06_gap_on_its_mesh_eV": 4.42, "barrier_range_over_the_middle_atoms_eV": 0.12, "barrier_definition": "The bulk's HSE06 conduction edge, lined up on the electrostatic potential at the slab's middle atoms, less the slab's r²SCAN+rVV10 Fermi level. The range is the span of those atoms' line-ups. That span is between single sites of a thin, relaxed slab, and isn't the mean's error. In 173 test designs the innermost atoms alone moved the mean by at most about 0.25 eV.", "bulk_HSE06_and_r2SCAN_edges_seconds_on_16_CPUs": 89, "crystals": ["ZnWO₄ is indexed in P2/c, with a = 4.657 Å, b = 5.696 Å, c = 4.901 Å, β = 90.5°, as DFT relaxed it. It started from the Crystallography Open Database's entry 1520641, which PET-MAD relaxed first."], "structure_relaxed_by_PET_MAD": {"cell_angstrom": [[-4.825, -9.314, 0.0], [9.841, -4.657, 0.0], [0.0, 0.0, 29.418]], "elements": ["O", "O", "O", "O", "O", "O", "O", "O", "O", "O", "Zn", "Zn", "Zn", "Zn", "Zn", "W", "W", "W", "W", "W", "O", "O", "O", "O", "O", "O", "O", "O", "O", "O", "O", "O", "O", "O", "O", "O", "O", "O", "O", "O", "W", "W", "W", "W", "W", "Zn", "Zn", "Zn", "Zn", "Zn", "O", "O", "O", "O", "O", "O", "O", "O", "O", "O", "O", "O", "O", "O", "O", "O", "O", "O", "O", "O", "Zn", "Zn", "Zn", "Zn", "Zn", "W", "W", "W", "W", "W", "O", "O", "O", "O", "O", "O", "O", "O", "O", "O", "O", "O", "O", "O", "O", "O", "O", "O", "O", "O", "W", "W", "W", "W", "W", "Zn", "Zn", "Zn", "Zn", "Zn", "O", "O", "O", "O", "O", "O", "O", "O", "O", "O", "Ag", "Ag", "Ag", "Ag", "Ag", "Ag", "Ag", "Ag", "Ag", "Ag", "Ag", "Ag", "Ag", "Ag", "Ag", "Ag", "Ag", "Ag", "Ag", "Ag", "Ag", "Ag", "Ag", "Ag", "Ag", "Ag", "Ag", "Ag", "Ag", "Ag", "Ag", "Ag", "Ag", "Ag", "Ag", "Ag", "Ag", "Ag", "Ag", "Ag", "Ag", "Ag", "Ag", "Ag", "Ag", "Ag", "Ag", "Ag", "Ag", "Ag", "Ag", "Ag"], "positions_angstrom": [[2.861, -8.113, 5.503], [-2.04, -8.113, 5.503], [2.823, -3.456, 5.503], [7.762, -8.113, 5.503], [2.899, -12.769, 5.503], [4.622, -5.847, 5.5], [-0.279, -5.847, 5.5], [-0.241, -10.504, 5.5], [-0.317, -1.19, 5.5], [4.66, -10.504, 5.5], [1.31, -9.308, 6.032], [-3.591, -9.308, 6.032], [1.272, -4.651, 6.032], [6.212, -9.308, 6.032], [6.174, -4.651, 6.032], [3.741, -6.977, 6.558], [-1.161, -6.977, 6.558], [3.703, -2.32, 6.558], [-1.199, -2.32, 6.558], [3.779, -11.633, 6.558], [0.347, -8.014, 7.081], [5.286, -12.67, 7.081], [0.309, -3.357, 7.081], [5.248, -8.014, 7.081], [5.21, -3.357, 7.081], [2.23, -5.949, 7.081], [-2.671, -5.949, 7.081], [2.192, -1.292, 7.081], [7.131, -5.949, 7.081], [2.268, -10.606, 7.081], [4.653, -5.97, 8.253], [-0.248, -5.97, 8.253], [-0.21, -10.627, 8.253], [-0.286, -1.313, 8.253], [4.691, -10.627, 8.253], [2.818, -7.998, 8.256], [-2.083, -7.998, 8.256], [2.78, -3.341, 8.256], [7.719, -7.998, 8.256], [2.856, -12.655, 8.256], [1.285, -6.988, 8.725], [-3.616, -6.988, 8.725], [1.247, -2.331, 8.725], [6.186, -6.988, 8.725], [1.323, -11.645, 8.725], [3.715, -4.659, 9.477], [-1.186, -4.659, 9.477], [-1.148, -9.316, 9.477], [8.616, -4.659, 9.477], [3.753, -9.316, 9.477], [2.024, -5.79, 9.826], [-2.878, -5.79, 9.826], [1.986, -1.134, 9.826], [6.925, -5.79, 9.826], [2.062, -10.447, 9.826], [0.541, -8.18, 9.826], [5.481, -12.837, 9.826], [0.503, -3.523, 9.826], [5.442, -8.18, 9.826], [5.404, -3.523, 9.826], [2.998, -8.188, 11.263], [-1.91, -8.183, 11.251], [2.95, -3.535, 11.25], [7.898, -8.178, 11.238], [3.037, -12.83, 11.245], [4.467, -5.798, 11.252], [-0.429, -5.792, 11.249], [-0.397, -10.454, 11.236], [-0.462, -1.127, 11.246], [4.508, -10.438, 11.261], [1.304, -9.323, 11.492], [-3.602, -9.308, 11.504], [1.27, -4.674, 11.504], [6.203, -9.309, 11.495], [6.166, -4.659, 11.487], [3.743, -6.994, 12.347], [-1.167, -6.988, 12.337], [3.698, -2.335, 12.328], [8.633, -6.984, 12.327], [3.76, -11.636, 12.342], [0.375, -8.014, 12.804], [5.309, -12.635, 12.825], [0.335, -3.346, 12.808], [5.291, -7.99, 12.818], [5.236, -3.352, 12.796], [2.191, -5.996, 12.829], [-2.712, -5.96, 12.808], [2.152, -1.321, 12.811], [7.094, -5.962, 12.797], [2.212, -10.634, 12.81], [4.659, -5.953, 14.026], [-0.237, -5.976, 14.005], [-0.221, -10.628, 13.999], [-0.268, -1.289, 14.001], [4.691, -10.581, 14.046], [2.817, -8.046, 14.048], [-2.104, -8.002, 14.003], [2.757, -3.38, 14.012], [7.721, -8.002, 13.997], [2.846, -12.672, 14.012], [1.28, -7.032, 14.46], [-3.616, -6.937, 14.456], [1.244, -2.335, 14.442], [6.204, -6.955, 14.461], [1.306, -11.657, 14.457], [3.683, -4.683, 15.121], [-1.165, -4.653, 15.057], [-1.178, -9.322, 15.06], [8.657, -4.628, 15.087], [3.761, -9.307, 15.22], [2.09, -5.865, 15.582], [-2.743, -5.818, 15.574], [2.092, -1.195, 15.564], [7.066, -5.82, 15.566], [2.129, -10.519, 15.574], [0.41, -8.163, 15.564], [5.407, -12.765, 15.571], [0.384, -3.463, 15.569], [5.396, -8.104, 15.583], [5.282, -3.484, 15.566], [-1.9, -17.388, 17.895], [1.8, -12.004, 17.919], [4.367, -10.546, 17.898], [0.644, -15.925, 17.91], [3.29, -14.512, 17.898], [5.908, -13.103, 17.898], [8.572, -11.637, 17.899], [2.192, -18.466, 17.856], [4.786, -17.017, 17.889], [7.535, -15.568, 17.9], [0.274, -9.461, 17.873], [6.394, -19.486, 17.888], [-0.83, -13.428, 17.921], [0.809, -7.501, 19.847], [-0.286, -11.434, 19.852], [2.321, -10.022, 19.866], [-1.402, -15.396, 19.862], [1.238, -13.972, 19.867], [3.865, -12.546, 19.854], [6.486, -11.113, 19.844], [0.153, -17.912, 19.862], [2.758, -16.5, 19.842], [5.391, -15.055, 19.844], [8.008, -13.606, 19.844], [4.3, -18.979, 19.837], [6.914, -17.533, 19.848], [-1.941, -17.371, 21.88], [1.785, -11.998, 21.88], [4.412, -10.565, 21.88], [0.686, -15.938, 21.88], [3.314, -14.505, 21.88], [5.941, -13.072, 21.88], [8.568, -11.639, 21.88], [2.215, -18.446, 21.88], [4.842, -17.013, 21.88], [7.47, -15.58, 21.88], [0.256, -9.49, 21.88], [6.371, -19.52, 21.88], [-0.842, -13.43, 21.88], [0.806, -7.52, 23.918], [-0.293, -11.46, 23.918], [2.334, -10.027, 23.918], [-1.392, -15.401, 23.918], [1.236, -13.968, 23.918], [3.863, -12.535, 23.918], [6.49, -11.102, 23.918], [0.137, -17.908, 23.918], [2.764, -16.475, 23.918], [5.392, -15.042, 23.918], [8.019, -13.61, 23.918], [4.293, -18.983, 23.918], [6.92, -17.55, 23.918]]}, "structure_relaxed_by_DFT": {"cell_angstrom": [[-4.825, -9.314, 0.0], [9.841, -4.657, 0.0], [0.0, 0.0, 29.418]], "elements": ["O", "O", "O", "O", "O", "O", "O", "O", "O", "O", "Zn", "Zn", "Zn", "Zn", "Zn", "W", "W", "W", "W", "W", "O", "O", "O", "O", "O", "O", "O", "O", "O", "O", "O", "O", "O", "O", "O", "O", "O", "O", "O", "O", "W", "W", "W", "W", "W", "Zn", "Zn", "Zn", "Zn", "Zn", "O", "O", "O", "O", "O", "O", "O", "O", "O", "O", "O", "O", "O", "O", "O", "O", "O", "O", "O", "O", "Zn", "Zn", "Zn", "Zn", "Zn", "W", "W", "W", "W", "W", "O", "O", "O", "O", "O", "O", "O", "O", "O", "O", "O", "O", "O", "O", "O", "O", "O", "O", "O", "O", "W", "W", "W", "W", "W", "Zn", "Zn", "Zn", "Zn", "Zn", "O", "O", "O", "O", "O", "O", "O", "O", "O", "O", "Ag", "Ag", "Ag", "Ag", "Ag", "Ag", "Ag", "Ag", "Ag", "Ag", "Ag", "Ag", "Ag", "Ag", "Ag", "Ag", "Ag", "Ag", "Ag", "Ag", "Ag", "Ag", "Ag", "Ag", "Ag", "Ag", "Ag", "Ag", "Ag", "Ag", "Ag", "Ag", "Ag", "Ag", "Ag", "Ag", "Ag", "Ag", "Ag", "Ag", "Ag", "Ag", "Ag", "Ag", "Ag", "Ag", "Ag", "Ag", "Ag", "Ag", "Ag", "Ag"], "positions_angstrom": [[2.861, -8.113, 5.503], [-2.04, -8.113, 5.503], [2.823, -3.456, 5.503], [7.762, -8.113, 5.503], [2.899, -12.769, 5.503], [4.622, -5.847, 5.5], [-0.279, -5.847, 5.5], [-0.241, -10.504, 5.5], [-0.317, -1.19, 5.5], [4.66, -10.504, 5.5], [1.31, -9.308, 6.032], [-3.591, -9.308, 6.032], [1.272, -4.651, 6.032], [6.212, -9.308, 6.032], [6.174, -4.651, 6.032], [3.741, -6.977, 6.558], [-1.161, -6.977, 6.558], [3.703, -2.32, 6.558], [-1.199, -2.32, 6.558], [3.779, -11.633, 6.558], [0.347, -8.014, 7.081], [5.286, -12.67, 7.081], [0.309, -3.357, 7.081], [5.248, -8.014, 7.081], [5.21, -3.357, 7.081], [2.23, -5.949, 7.081], [-2.671, -5.949, 7.081], [2.192, -1.292, 7.081], [7.131, -5.949, 7.081], [2.268, -10.606, 7.081], [4.653, -5.97, 8.253], [-0.248, -5.97, 8.253], [-0.21, -10.627, 8.253], [-0.286, -1.313, 8.253], [4.691, -10.627, 8.253], [2.818, -7.998, 8.256], [-2.083, -7.998, 8.256], [2.78, -3.341, 8.256], [7.719, -7.998, 8.256], [2.856, -12.655, 8.256], [1.285, -6.988, 8.725], [-3.616, -6.988, 8.725], [1.247, -2.331, 8.725], [6.186, -6.988, 8.725], [1.323, -11.645, 8.725], [3.715, -4.659, 9.477], [-1.186, -4.659, 9.477], [-1.148, -9.316, 9.477], [8.616, -4.659, 9.477], [3.753, -9.316, 9.477], [2.024, -5.79, 9.826], [-2.878, -5.79, 9.826], [1.986, -1.134, 9.826], [6.925, -5.79, 9.826], [2.062, -10.447, 9.826], [0.541, -8.18, 9.826], [5.481, -12.837, 9.826], [0.503, -3.523, 9.826], [5.442, -8.18, 9.826], [5.404, -3.523, 9.826], [2.996, -8.191, 11.235], [-1.914, -8.177, 11.208], [2.942, -3.541, 11.202], [7.897, -8.168, 11.189], [3.036, -12.814, 11.218], [4.47, -5.81, 11.224], [-0.425, -5.796, 11.207], [-0.395, -10.461, 11.188], [-0.453, -1.119, 11.197], [4.512, -10.431, 11.233], [1.3, -9.325, 11.537], [-3.605, -9.295, 11.561], [1.269, -4.68, 11.558], [6.205, -9.301, 11.543], [6.165, -4.656, 11.524], [3.745, -7.001, 12.34], [-1.168, -6.988, 12.318], [3.694, -2.34, 12.297], [8.637, -6.975, 12.295], [3.76, -11.624, 12.334], [0.369, -8.019, 12.762], [5.311, -12.621, 12.787], [0.335, -3.34, 12.755], [5.298, -7.99, 12.788], [5.225, -3.358, 12.74], [2.194, -6.005, 12.79], [-2.704, -5.953, 12.767], [2.152, -1.325, 12.757], [7.108, -5.952, 12.741], [2.208, -10.63, 12.778], [4.64, -5.969, 13.998], [-0.237, -5.971, 13.948], [-0.245, -10.632, 13.939], [-0.269, -1.276, 13.944], [4.684, -10.562, 14.021], [2.828, -8.057, 14.023], [-2.1, -8.003, 13.949], [2.761, -3.388, 13.956], [7.744, -7.994, 13.938], [2.869, -12.65, 13.987], [1.284, -7.044, 14.427], [-3.62, -6.925, 14.425], [1.245, -2.336, 14.4], [6.216, -6.952, 14.428], [1.292, -11.665, 14.423], [3.669, -4.691, 15.152], [-1.162, -4.65, 15.054], [-1.182, -9.324, 15.065], [8.669, -4.622, 15.113], [3.754, -9.305, 15.363], [2.058, -5.877, 15.548], [-2.73, -5.825, 15.527], [2.073, -1.193, 15.511], [7.063, -5.795, 15.496], [2.007, -10.524, 15.573], [0.401, -8.156, 15.518], [5.433, -12.753, 15.534], [0.398, -3.464, 15.514], [5.508, -8.087, 15.593], [5.288, -3.509, 15.501], [-1.909, -17.412, 17.796], [1.83, -12.018, 17.833], [4.393, -10.537, 17.805], [0.619, -15.914, 17.821], [3.321, -14.504, 17.833], [5.936, -13.103, 17.843], [8.571, -11.644, 17.805], [2.211, -18.444, 17.773], [4.776, -17.01, 17.823], [7.537, -15.589, 17.84], [0.25, -9.492, 17.786], [6.365, -19.496, 17.828], [-0.85, -13.435, 17.85], [0.813, -7.518, 19.736], [-0.272, -11.446, 19.749], [2.315, -10.024, 19.761], [-1.412, -15.41, 19.754], [1.238, -13.975, 19.761], [3.874, -12.535, 19.752], [6.486, -11.103, 19.739], [0.155, -17.914, 19.759], [2.74, -16.494, 19.737], [5.393, -15.061, 19.75], [8.021, -13.6, 19.742], [4.284, -18.992, 19.734], [6.908, -17.54, 19.754], [-1.943, -17.373, 21.72], [1.783, -12.0, 21.72], [4.411, -10.567, 21.72], [0.685, -15.94, 21.72], [3.312, -14.507, 21.72], [5.939, -13.074, 21.72], [8.567, -11.641, 21.72], [2.213, -18.448, 21.72], [4.841, -17.015, 21.72], [7.468, -15.582, 21.72], [0.255, -9.492, 21.72], [6.369, -19.522, 21.72], [-0.844, -13.432, 21.72], [0.804, -7.522, 23.758], [-0.295, -11.462, 23.758], [2.333, -10.029, 23.758], [-1.394, -15.403, 23.758], [1.234, -13.97, 23.758], [3.861, -12.537, 23.758], [6.489, -11.104, 23.758], [0.135, -17.91, 23.758], [2.762, -16.477, 23.758], [5.39, -15.044, 23.758], [8.017, -13.612, 23.758], [4.291, -18.985, 23.758], [6.918, -17.552, 23.758]]}, "run_times": ["search of a film's placings with PET-MAD (172 atoms): 89 s on 16 vCPUs (AMD EPYC).", "r²SCAN+rVV10 relaxation of a slab, 5 runs (52 to 172 atoms): 68 to 763 s each on 16 vCPUs (AMD EPYC).", "r²SCAN+rVV10 levels of a slab (172 atoms): 189 s on 16 vCPUs (AMD EPYC)."]}